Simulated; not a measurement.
{"formula": "AgBi2InSe5", "space_group": "Cmc2_1", "property": "Bader charges", "method": {"name": "r²SCAN+rVV10, with Bader's analysis of the density", "program": "our DFT code", "known_error": "In our tests on over 100 crystals, our DFT code's and VASP's mean charges of an element differed by 0.01 e in the median, and by about 0.3 e at most, in perchlorates, where our DFT code's match a calculation with all the electrons."}, "notes": ["Sites are numbered by element in the order of the structure's list, and are given only where an element's atoms differ by 0.05 e or more.", "A Bader charge is not an oxidation state: in a salt it's usually smaller, and in an alloy it also counts how the atoms share the space.", "Our own script averages the atoms' charges, and gives any maximum of the density on a bond between two like atoms of a non-metal or metalloid to those atoms.", "The values leave out spin–orbit coupling.", "The remaining notes are on the crystal's structure and ground state.", "The ground state's band edges weren't searched for again with spin–orbit coupling, so its gap with that may be too wide. The ground state's two gaps alone don't show whether spin–orbit coupling has inverted the bands.", "r²SCAN+rVV10 puts Cu's and Ag's filled d levels too high, so such a compound's gap is typically 0.6 to 1.1 eV too narrow, and can close.", "With spin–orbit coupling a gap in r²SCAN+rVV10 is usually too narrow, unless the bands are inverted, so it needn't be nearer the real one than the gap without."], "values": {"mean_charges_e": {"Ag": 0.31, "Bi": 1.1, "In": 1.21, "Se": -0.75}, "charges_of_unlike_sites_e": {"Se1": -0.72, "Se2": -0.69, "Se3": -0.79, "Se4": -0.86, "Se5": -0.67}, "mean_basin_volumes_Å3": {"Ag": 22.5, "Bi": 26.2, "In": 17.6, "Se": 30.4}}, "structure": {"cell": {"a": 4.071, "b": 18.286, "c": 13.137}, "sites": [["Ag", "4a", 0, 0.015, 0], ["Bi", "4a", 0, 0.3462, 0.2749], ["Bi", "4a", 0, 0.4066, 0.7305], ["In", "4a", 0, 0.2965, 0.9818], ["Se", "4a", 0, 0.0082, 0.6953], ["Se", "4a", 0, 0.1469, 0.9242], ["Se", "4a", 0, 0.2026, 0.3248], ["Se", "4a", 0, 0.2227, 0.6145], ["Se", "4a", 0, 0.4387, 0.9327]], "relaxed_in": "r²SCAN+rVV10", "starting_structure": "a calculated one from the Alexandria database"}, "ground_state": {"method": "r²SCAN+rVV10", "program": "our DFT code", "energy_above_hull_meV_per_atom": 56, "magnetic_order": "none"}, "run_times": {"this_property": ["Our DFT code, r²SCAN+rVV10 single point with Bader charges (18 atoms, 80 k-points): 30 s on 16 vCPUs (AMD EPYC)."]}}